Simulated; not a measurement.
{"formula": "C5H10N7NaO2", "space_group": "P-1", "property": "band gap under pressure", "method": {"name": "r²SCAN+rVV10, from cells of slightly less and more volume with the shape and atoms relaxed, at 0 K", "program": "dft", "known_error": "In our tests of r²SCAN on nine mostly stiff crystals without moments, the gap's dE/d ln V was on average 1.0 eV from the measured one and its dE/dP 7 meV per GPa, though a soft crystal's error per GPa can be many times that."}, "notes": ["Its molecules, chains or layers are only weakly bound to one another, so the modulus, and any slope per GPa, is rough.", "The remaining notes are on the crystal's structure and ground state.", "The gap in r²SCAN+rVV10 is typically 20 to 30% too narrow, by our tests."], "structure": {"cell": {"a": 6.919, "b": 8.124, "c": 8.423, "alpha": 92.73, "beta": 91.83, "gamma": 106.25}, "sites": [["Na", "2i", 0.1352, 0.0807, 0.1683], ["C", "2i", 0.1984, 0.5624, 0.6797], ["C", "2i", 0.2136, 0.3475, 0.8823], ["C", "2i", 0.25, 0.5137, 0.0864], ["C", "2i", 0.3953, 0.7599, 0.484], ["C", "2i", 0.4031, 0.676, 0.6363], ["O", "2i", 0.108, 0.1899, 0.4185], ["O", "2i", 0.2013, 0.9516, 0.9245], ["N", "2i", 0.2122, 0.5029, 0.8383], ["N", "2i", 0.2363, 0.6122, 0.9685], ["N", "2i", 0.2369, 0.349, 0.0395], ["N", "2i", 0.2374, 0.8051, 0.4249], ["N", "2i", 0.3004, 0.8854, 0.2929], ["N", "2i", 0.4477, 0.1908, 0.6083], ["N", "2i", 0.4881, 0.8877, 0.2735], ["H", "2i", -0.0154, 0.1799, 0.4772], ["H", "2i", 0.0851, 0.6326, 0.6789], ["H", "2i", 0.1466, 0.4491, 0.5979], ["H", "2i", 0.2094, 0.1768, 0.4972], ["H", "2i", 0.2009, 0.2409, 0.7975], ["H", "2i", 0.2182, 0.8393, 0.9482], ["H", "2i", 0.2679, 0.5618, 0.2092], ["H", "2i", 0.32, 1.0073, 0.8649], ["H", "2i", 0.4585, 0.776, 0.7319], ["H", "2i", 0.5122, 0.6014, 0.63]], "relaxed_in": "r²SCAN+rVV10", "starting_structure": "a measured one from the Crystallography Open Database"}, "values": {"gap_slope_with_pressure_meV_per_GPa": null, "gap_slope_with_log_volume_eV": null, "least_direct_gap_slope_with_log_volume_eV": 1.09, "hydrostatic_bulk_modulus_GPa": 19.5}, "ground_state": {"method": "r²SCAN+rVV10", "program": "dft", "energy_above_hull_meV_per_atom": 188, "band_gap_eV": 5.34, "magnetic_order": "none"}, "notes_on_the_results": {"notes": ["With 2% less and more volume (steps of 0.02 in ln V), and the shape and atoms relaxed, the pressure changes by +0.42 and −0.37 GPa, which is a bulk modulus of 19.5 GPa. Each 1% of volume changes a by 0.37%, b by 0.30% and c by 0.16%, and the angles too.", "The r²SCAN+rVV10 gap changes by −11 meV when squeezed and by +3 meV when stretched. Those make no single slope, as the bottom of the conduction bands moves to another k-point when squeezed. The squeezed side alone gives a dE/d ln V of 0.57 eV and the stretched side 0.14, and neither counts as a result.", "The least direct gap changes by −24 meV when squeezed and by +20 meV when stretched, so its dE/d ln V is 1.09 eV and its dE/dP is −56.0 meV per GPa.", "The remaining notes are on the crystal's structure and ground state.", "Its volume ends 5% smaller than in the measured structure from which it began. The calculation leaves out thermal and zero-point expansion."]}, "run_times": {"this_property": ["r²SCAN+rVV10 relaxation in a fixed cell, 11 runs (50 atoms, 96 k-points): from 21 s (1 step) to 1.7 min (10 steps) on 16 vCPUs (AMD EPYC), summing to 14 min.", "r²SCAN+rVV10 single point with band energies, 3 runs (50 atoms, 24 k-points): from 13 s to 16 s (both of those: bands at 50 k-points) on 16 vCPUs (AMD EPYC), summing to 45 s.", "Together these used 3.8 vCPU-hours."]}}